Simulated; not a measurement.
{"formula": "Sc6PdAs2Se3", "space_group": "C2/m", "property": "plasma frequency and Fermi velocity", "method": {"name": "r²SCAN", "program": "The DFT code and BoltzTraP2 26.3.1", "known_error": "In our tests on 28 metals, its plasma frequencies missed the measured ones by 13% in the median and were mostly too high, most of all in the magnets Fe and FeSn, at 1.7 and 2.6 times the measured."}, "notes": ["BoltzTraP2 interpolated the bands from 1897 irreducible k-points. The sums over the Fermi surface are at 300 K, without spin–orbit coupling. The plasma frequency is Drude's, unscreened. All electrons are taken to have one mean free path λ, which isn't calculated. Correlations that make electrons heavier are left out."], "values": {"plasma_frequency_eV": 2.49, "rms_fermi_velocity_1e5_m_per_s": 3.09, "resistivity_times_mean_free_path_1e-16_ohm_m2": 26.4, "lowest_plasma_frequency_eV": 1.91, "highest_plasma_frequency_eV": 2.84, "resistivity_times_mean_free_path_along_best_axis_1e-16_ohm_m2": 22.3, "resistivity_times_mean_free_path_along_worst_axis_1e-16_ohm_m2": 39.0}, "structure": {"cell": {"a": 16.937, "b": 3.835, "c": 7.782, "beta": 103.89}, "sites": [["Sc", "4i", 0.1658, 0, 0.0896], ["Sc", "4i", 0.1706, 0, 0.5754], ["Sc", "4i", 0.4985, 0, 0.7576], ["Pd", "2a", 0, 0, 0], ["As", "4i", 0.3343, 0, 0.6678], ["Se", "2c", 0, 0, 0.5], ["Se", "4i", 0.3318, 0, 0.1681]], "relaxed_in": "r²SCAN", "starting_structure": "a calculated one from the Alexandria database"}, "ground_state": {"method": "r²SCAN", "program": "dft", "energy_above_hull_meV_per_atom": 67, "magnetic_order": "none"}, "notes_on_the_results": {"notes": ["The plasma frequency is 2.84 eV along b, 2.63 at 4° from c and 1.91 at 4° from the normal to the bc plane, with a root mean square of 2.49. On their own k-mesh, these sums have 0.51 states per eV and atom at the Fermi level.", "The resistivity times λ is 22.3 × 10⁻¹⁶ Ω m² along b, 23.2 at 4° from c and 39.0 at 4° from the normal to the bc plane, with a harmonic mean of 26.4."]}, "run_times": {"this_property": ["r²SCAN single point with band energies, 7 runs (12 atoms, 200 k-points): from 10 s (bands at 86 k-points) to 89 s (bands at 1,897 k-points) on 16 vCPUs, summing to 3.7 min.", "BoltzTraP2, band interpolation and Boltzmann transport, 4 runs (12 atoms, 4 bands): from 3 s (86 irreducible k-points) to 21 s (1,897 irreducible k-points) on 4 vCPUs (AMD EPYC), summing to 32 s.", "Together these used 62 vCPU-minutes."]}}